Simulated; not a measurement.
{"formula": "Hf4AlC3", "space_group": "P6_3/mmc", "property": "shifts of the vibrations at Γ with pressure", "method": {"name": "harmonic modes at Γ, from force constants by perturbation theory in r²SCAN, in cells with 2% less and more volume, with the shape and atoms relaxed", "program": "The DFT code, with our own scripts for the modes and their slopes", "known_error": "In our only test on a metal, Sb, the slope was nearly twice the measured one, while in 14 insulators without moments, half of 62 measured slopes, all under 10 cm⁻¹ per GPa, were met within 0.4."}, "notes": ["A Grüneisen parameter is −d ln ν/d ln V, and a slope is that times the frequency over the bulk modulus, both at zero pressure and 0 K.", "Under 50 cm⁻¹ neither a Grüneisen parameter nor a slope counts as a value, since a small error in the forces can change them much.", "In our tests, two codes' Grüneisen parameters differed by up to 0.15 for lines above 170 cm⁻¹, and mostly by up to 0.4 for those from 90 to 150, and none under 90 was compared. For a line near 90 cm⁻¹ that pressure softens fast, they were −5.9 and −4.4.", "In our tests on 20 non-magnetic metals in r²SCAN, 1.5 times the k-points along each axis changed the highest line's Grüneisen parameter by 3% or less in 18, and by 10 and 14% in the other two.", "The k-points can move a metal's low modes far: in our tests a denser mesh raised one by half in one metal, and made a large imaginary one real in another.", "The values leave out spin–orbit coupling."], "caution": "Some of these results are doubtful; see the notes after them.", "structure": {"cell": {"a": 3.287, "c": 24.914}, "sites": [["Hf", "4e", 0, 0, 0.1563], ["Hf", "4f", "1/3", "2/3", 0.0519], ["Al", "2c", "1/3", "2/3", 0.25], ["C", "2a", 0, 0, 0], ["C", "4f", "1/3", "2/3", 0.6097]], "relaxed_in": "r²SCAN", "starting_structure": "a calculated one from the Open Quantum Materials Database"}, "values": {"highest_mode_slope_cm-1_per_GPa": 3.7, "highest_mode_gruneisen_parameter": 1.01, "least_gruneisen_parameter_of_modes_from_50_cm-1": 0.8, "modes": [{"frequency_cm-1": 37, "symmetry": "E2u", "allowed_in": "neither Raman nor infrared", "gruneisen_parameter": null, "slope_cm-1_per_GPa": null, "kinetic_energy_and_motion": "Hf 95%"}, {"frequency_cm-1": 55, "symmetry": "B2u", "allowed_in": "neither Raman nor infrared", "gruneisen_parameter": 2.1, "slope_cm-1_per_GPa": 0.7, "kinetic_energy_and_motion": "Hf 96%"}, {"frequency_cm-1": 63, "symmetry": "E2g", "allowed_in": "Raman", "gruneisen_parameter": 1.1, "slope_cm-1_per_GPa": 0.4, "kinetic_energy_and_motion": "Hf 90%"}, {"frequency_cm-1": 81, "symmetry": "E1g", "allowed_in": "Raman", "gruneisen_parameter": 1.5, "slope_cm-1_per_GPa": 0.7, "kinetic_energy_and_motion": "Hf 97%"}, {"frequency_cm-1": 95, "symmetry": "B1g", "allowed_in": "neither Raman nor infrared", "gruneisen_parameter": 0.8, "slope_cm-1_per_GPa": 0.4, "kinetic_energy_and_motion": "Hf 91%"}, {"frequency_cm-1": 109, "symmetry": "E1u", "allowed_in": "infrared", "gruneisen_parameter": 1.3, "slope_cm-1_per_GPa": 0.8, "kinetic_energy_and_motion": "Hf 92%"}, {"frequency_cm-1": 117, "symmetry": "E2u", "allowed_in": "neither Raman nor infrared", "gruneisen_parameter": 1.5, "slope_cm-1_per_GPa": 1.0, "kinetic_energy_and_motion": "Hf 99%"}, {"frequency_cm-1": 120, "symmetry": "A1g", "allowed_in": "Raman", "gruneisen_parameter": 1.3, "slope_cm-1_per_GPa": 0.9, "kinetic_energy_and_motion": "Hf 98%"}, {"frequency_cm-1": 138, "symmetry": "E2g", "allowed_in": "Raman", "gruneisen_parameter": 1.4, "slope_cm-1_per_GPa": 1.1, "kinetic_energy_and_motion": "Hf 97%"}, {"frequency_cm-1": 140, "symmetry": "E1g", "allowed_in": "Raman", "gruneisen_parameter": 1.4, "slope_cm-1_per_GPa": 1.1, "kinetic_energy_and_motion": "Hf 100%"}, {"frequency_cm-1": 160, "symmetry": "A2u", "allowed_in": "infrared", "gruneisen_parameter": 1.3, "slope_cm-1_per_GPa": 1.2, "kinetic_energy_and_motion": "Hf 92%"}, {"frequency_cm-1": 174, "symmetry": "E2g", "allowed_in": "Raman", "gruneisen_parameter": 2.42, "slope_cm-1_per_GPa": 2.4, "kinetic_energy_and_motion": "Al 89%"}, {"frequency_cm-1": 174, "symmetry": "E1u", "allowed_in": "infrared", "gruneisen_parameter": 2.41, "slope_cm-1_per_GPa": 2.4, "kinetic_energy_and_motion": "Al 90%"}, {"frequency_cm-1": 175, "symmetry": "B2u", "allowed_in": "neither Raman nor infrared", "gruneisen_parameter": 1.4, "slope_cm-1_per_GPa": 1.4, "kinetic_energy_and_motion": "Hf 99%"}, {"frequency_cm-1": 225, "symmetry": "B1g", "allowed_in": "neither Raman nor infrared", "gruneisen_parameter": 1.09, "slope_cm-1_per_GPa": 1.4, "kinetic_energy_and_motion": "Hf 95%"}, {"frequency_cm-1": 230, "symmetry": "A1g", "allowed_in": "Raman", "gruneisen_parameter": 1.08, "slope_cm-1_per_GPa": 1.4, "kinetic_energy_and_motion": "Hf 100%"}, {"frequency_cm-1": 313, "symmetry": "A2u", "allowed_in": "infrared", "gruneisen_parameter": 2.48, "slope_cm-1_per_GPa": 4.4, "kinetic_energy_and_motion": "Al 88%"}, {"frequency_cm-1": 316, "symmetry": "B1g", "allowed_in": "neither Raman nor infrared", "gruneisen_parameter": 2.45, "slope_cm-1_per_GPa": 4.4, "kinetic_energy_and_motion": "Al 88%"}, {"frequency_cm-1": 450, "symmetry": "A2u", "allowed_in": "infrared", "gruneisen_parameter": 1.3, "slope_cm-1_per_GPa": 3.3, "kinetic_energy_and_motion": "C 95%; stretches Hf–C"}, {"frequency_cm-1": 459, "symmetry": "B2u", "allowed_in": "neither Raman nor infrared", "gruneisen_parameter": 1.33, "slope_cm-1_per_GPa": 3.5, "kinetic_energy_and_motion": "C 96%; stretches Hf–C"}, {"frequency_cm-1": 545, "symmetry": "E1u", "allowed_in": "infrared", "gruneisen_parameter": 1.12, "slope_cm-1_per_GPa": 3.4, "kinetic_energy_and_motion": "C 95%; stretches Hf–C"}, {"frequency_cm-1": 545, "symmetry": "E2u", "allowed_in": "neither Raman nor infrared", "gruneisen_parameter": 1.11, "slope_cm-1_per_GPa": 3.4, "kinetic_energy_and_motion": "C 95%; stretches Hf–C"}, {"frequency_cm-1": 550, "symmetry": "E2g", "allowed_in": "Raman", "gruneisen_parameter": 1.08, "slope_cm-1_per_GPa": 3.4, "kinetic_energy_and_motion": "C 97%; stretches Hf–C"}, {"frequency_cm-1": 552, "symmetry": "E1g", "allowed_in": "Raman", "gruneisen_parameter": 1.08, "slope_cm-1_per_GPa": 3.4, "kinetic_energy_and_motion": "C 97%; stretches Hf–C"}, {"frequency_cm-1": 576, "symmetry": "B1g", "allowed_in": "neither Raman nor infrared", "gruneisen_parameter": 1.07, "slope_cm-1_per_GPa": 3.5, "kinetic_energy_and_motion": "C 97%; stretches Hf–C"}, {"frequency_cm-1": 581, "symmetry": "A1g", "allowed_in": "Raman", "gruneisen_parameter": 1.07, "slope_cm-1_per_GPa": 3.5, "kinetic_energy_and_motion": "C 98%; stretches Hf–C"}, {"frequency_cm-1": 582, "symmetry": "E1u", "allowed_in": "infrared", "gruneisen_parameter": 1.05, "slope_cm-1_per_GPa": 3.5, "kinetic_energy_and_motion": "C 99%; stretches Hf–C"}, {"frequency_cm-1": 582, "symmetry": "E2u", "allowed_in": "neither Raman nor infrared", "gruneisen_parameter": 1.05, "slope_cm-1_per_GPa": 3.5, "kinetic_energy_and_motion": "C 99%; stretches Hf–C"}, {"frequency_cm-1": 655, "symmetry": "A2u", "allowed_in": "infrared", "gruneisen_parameter": 1.0, "slope_cm-1_per_GPa": 3.7, "kinetic_energy_and_motion": "C 99%; stretches Hf–C"}, {"frequency_cm-1": 657, "symmetry": "B2u", "allowed_in": "neither Raman nor infrared", "gruneisen_parameter": 1.01, "slope_cm-1_per_GPa": 3.7, "kinetic_energy_and_motion": "C 99%; stretches Hf–C"}], "bulk_modulus_GPa": 177, "percent_change_of_axes_for_1_percent_of_volume": {"a": 0.31, "c": 0.38}}, "ground_state": {"method": "r²SCAN", "program": "dft", "energy_above_hull_meV_per_atom": 0, "magnetic_order": "none"}, "notes_on_the_results": {"notes": ["If it's really a metal, free electrons largely hide the infrared lines.", "A separate calculation of its harmonic spectrum, by frozen waves, found no imaginary mode at its own wavevectors."]}, "run_times": {"this_property": ["r²SCAN relaxation in a fixed cell, 5 runs (16 atoms, 450 k-points): from 12 s (1 step) to 24 s (2 steps) on 16 vCPUs, summing to 87 s.", "r²SCAN DFPT Γ-point phonons with their ground state, 3 runs (16 atoms, 450 k-points): 19 to 40 min each on 16 vCPUs, summing to 93 min.", "Together these used 25 vCPU-hours."]}}